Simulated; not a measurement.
{"material": "amorphous Zn₄₁In₃₈Sn₂₁ oxide", "nominal_atomic_percent": {"In": 15.83, "O": 58.33, "Sn": 8.75, "Zn": 17.08}, "how_its_cells_were_made": "The learned potential PET-MAD-S 1.6 cooled 6 melts of about 101 atoms (starting temperature 3400 to 3800 K) at 75 to 83 K/ps, with its pressure corrected to DFT's, to 45% of their starting temperature, and then to 300 K in a few ps. VASP, in r²SCAN+rVV10 without spin, then relaxed each glass's atoms and volume at 0 K. Springs kept the hot anions from pairing. So fast a quench leaves more disorder than a real glass has, and the composition may really crystallise or unmix.", "cell": "Number 3 of 6. One cell's values scatter about the glass's.", "atoms_in_the_cell": {"In": 16, "O": 60, "Sn": 9, "Zn": 18}, "structure": {"method": "A learned potential's quench, last relaxed in r²SCAN+rVV10 by our DFT code.", "cubic_cell_side_angstrom": 10.914, "positions_angstrom": {"In": [[1.79, 3.32, 2.91], [10.47, 8.95, 6.65], [7.68, 8.53, 9.18], [5.22, 0.9, 5.89], [10.12, 10.73, 9.95], [4.37, 4.17, 0.45], [1.8, 1.31, 10.85], [6.81, 5.0, 9.15], [3.94, 2.34, 8.67], [9.91, 3.56, 0.4], [9.96, 2.83, 8.15], [4.82, 7.28, 10.5], [10.85, 10.78, 2.15], [6.65, 8.43, 6.21], [7.56, 10.07, 0.82], [4.43, 10.12, 8.8]], "O": [[3.37, 4.04, 7.61], [9.51, 3.43, 5.83], [0.18, 4.61, 8.05], [7.67, 8.08, 4.41], [3.52, 9.01, 10.32], [5.93, 5.45, 3.23], [4.94, 7.35, 5.78], [1.54, 1.38, 2.09], [8.47, 3.44, 1.81], [5.69, 3.0, 1.88], [6.18, 2.54, 4.9], [0.38, 1.67, 7.11], [4.03, 10.12, 4.78], [1.36, 0.71, 4.87], [2.74, 0.64, 9.09], [5.55, 0.89, 8.13], [8.23, 10.91, 9.08], [2.67, 4.86, 10.24], [10.36, 6.86, 6.91], [10.25, 5.62, 10.72], [10.03, 9.1, 3.18], [8.0, 1.99, 7.45], [10.79, 6.33, 4.26], [6.39, 0.71, 10.9], [6.44, 8.54, 10.91], [5.03, 8.25, 2.54], [4.01, 4.61, 5.15], [4.16, 10.85, 2.1], [0.78, 4.21, 1.38], [3.22, 6.95, 1.02], [10.85, 2.05, 10.07], [2.68, 7.16, 4.04], [8.45, 8.87, 7.24], [1.18, 8.79, 5.36], [0.5, 7.29, 1.62], [3.51, 2.22, 3.89], [5.71, 3.23, 9.51], [9.18, 8.84, 10.68], [8.44, 3.39, 9.64], [0.35, 9.86, 8.35], [6.74, 10.47, 5.61], [2.98, 9.49, 7.41], [5.98, 5.51, 0.24], [9.21, 0.49, 0.94], [1.13, 7.06, 9.51], [0.91, 10.32, 0.18], [8.26, 6.57, 2.07], [1.87, 9.58, 2.68], [7.23, 10.75, 2.8], [3.62, 2.28, 0.02], [3.46, 4.54, 2.42], [9.58, 10.74, 5.69], [8.26, 6.49, 9.01], [2.67, 6.47, 6.77], [6.55, 4.82, 6.97], [5.88, 8.81, 8.14], [1.24, 3.87, 4.9], [9.86, 1.38, 3.42], [5.01, 6.17, 8.74], [3.43, 1.49, 6.67]], "Sn": [[2.76, 0.33, 3.54], [3.14, 8.34, 5.81], [7.09, 1.72, 9.3], [4.65, 5.56, 6.85], [5.02, 3.67, 3.65], [10.53, 1.61, 5.26], [0.85, 7.99, 3.49], [10.25, 6.29, 8.8], [1.44, 5.96, 0.46]], "Zn": [[8.13, 0.03, 7.03], [2.73, 3.03, 5.87], [9.09, 6.93, 3.79], [1.82, 0.29, 7.29], [8.46, 9.99, 4.19], [3.38, 9.04, 1.42], [9.56, 7.29, 0.88], [8.18, 1.66, 2.38], [5.51, 9.95, 3.36], [7.17, 4.84, 1.74], [5.01, 1.35, 1.13], [1.67, 8.99, 9.55], [7.51, 3.38, 6.08], [4.09, 6.47, 2.8], [2.18, 5.57, 5.04], [2.12, 5.35, 8.41], [6.64, 7.33, 2.83], [10.56, 5.12, 5.85]]}}, "density": {"method": "The volume that VASP's r²SCAN+rVV10 gave after the learned potential's quench.", "known_error": "It was 4% from the measured density (root mean square) in 45 oxide glasses and dense films.", "g_per_cm3": 6.44}, "thermal_conductivity": {"method": "Calculated by the harmonic theory of Allen and Feldman, in r²SCAN+rVV10 without spin, by our plane-wave PAW DFT code. That relaxed the cell's atoms again at its volume, to 0.003 eV/Å, and found its force constants by perturbation theory, at 500 eV and Γ. They were interpolated to 4×4×4 wavevectors, with the long-ranged forces of the Born charges. A mode's diffusivity sums its couplings to the others by the heat flux, and we gave that sum's delta function a Gaussian's standard deviation of 0.94 meV, which is four spacings of the lower half of the modes. The modes have Bose–Einstein statistics, and the structure is frozen at every temperature. Anharmonicity, the long free paths of sound waves, any electrons' heat and a film's interfaces are left out.", "known_error": "It usually reads low, and it failed its check on films. For about 55 bulk oxide glasses at room temperature, it gave a median 0.8 of the measured value, and 0.65 to 1.1 for eight in ten. About a quarter of those were measured as diffusivities, which we multiplied by our own heat capacities. For 19 oxide and nitride films the median was 0.8 too, but that range was 0.5 to 1.6, and it predicted the changes between one laboratory's films no better than assuming none. In–Zn and In–Ga–Zn oxides read 0.45 to 0.75, and no oxide of Hf or Zr could be checked. Other temperatures are nearly unchecked, and the cold values can be much lower still, as Si₃N₄'s was at 100 K.", "at_300_k_w_per_m_k": 0.835, "along_x_y_and_z_at_300_k_w_per_m_k": [0.866, 0.821, 0.817], "by_temperature_w_per_m_k": {"100 K": 0.473, "150 K": 0.619, "200 K": 0.719, "250 K": 0.788, "300 K": 0.835, "400 K": 0.892, "500 K": 0.923, "600 K": 0.941}}, "dielectric_response": {"method": "Perturbation theory in r²SCAN+rVV10 by our DFT code, on a shifted 2×2×2 mesh, with the ions' part from the harmonic modes at Γ. One soft mode can dominate that part in a cell.", "known_error": "These weren't themselves checked against measurements. In 356 oxide cells both constants were a median 2% above those of a method in VASP, whose static constant erred by about 25% against measured oxides. That one was 1.6 to 1.8 times too high for five of nine films with much La or Zr, and only 0.4 to 0.6 of the four highest measured constants, those of Nb₂O₅, SrTa₂O₆, LaLuO₃ and a bismuth borate.", "electronic_dielectric_constant": 4.39, "static_dielectric_constant": 14.0, "mean_born_charges_e": {"In": 3.21, "O": -2.11, "Sn": 3.98, "Zn": 2.2}}, "run_times": ["r²SCAN+rVV10 relaxation, perturbation theory with a field and Allen–Feldman sums in our DFT code (103 atoms): 636 s on 16 vCPUs (AMD EPYC)."]}